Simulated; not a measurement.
{"material": "amorphous SiO₂/largely crystalline HfO₂ with an oxide layer of 75% P and 25% Nd", "family": "dipole layers between amorphous silica and largely crystalline hafnia", "design": {"dopant": "P", "codopant": "Nd", "share": 25}, "added_cations_1e14_per_cm2": {"Nd": 1.81, "P": 5.44}, "method": "Learned potentials made this structure. NEP89 quenched the two films, and PET-MAD relaxed them, and then, with every mass set to 25 u, melted the middle of the stack at 5000 K, held it at 3200 K for 4.5 ps, cooled it to 1400 K in 9 ps and then to 100 K, and relaxed it. r²SCAN in our DFT code at 500 eV (PAW, Γ point, dipole correction) then relaxed it for up to 12 steps, towards 0.12 eV/Å. Atoms tagged 0 stayed where the potentials put them, and those tagged 2 moved as one body. The undoped stacks' and crystalline oxides' values were calculated beforehand in our DFT code, with the same PAW files. A threshold shift is the vacuum step of a blank, which is the same stack with a layer of HfO₂, less this stack's. The learned potential is poor for open 4f shells, so it melted La in place of Nd, and only the DFT relaxation tells the two apart. There Nd is trivalent, with its 4f electrons held in the core, so their levels are left out of the gap. In trials with P alone, no chain of bonds joined the silica to the hafnia in 3 of 16 cells. The shift of such a cell is that of two separate faces with the oxide between them, and not of a bonded gate stack.", "check_against_measurements": "This method missed its check: for six elements, differences between mean shifts were 0.32 V off, where 0.25 was allowed and predicting no change gives 0.44. That supports a large change's direction, and not its size. The other quantities are unchecked. No measured shift was compared for Nd. No measured shift was compared for P.", "limits": "There is no silicon channel, gate metal or fixed charge, and the layer was put at the interface by hand. The potentials have no explicit long-range electrostatics. PET-MAD's energies favour large dipoles more than r²SCAN's do, so it probably exaggerates differences between layers. The slab's free faces can set its gap. The melt's height is fixed by an assumed volume for each oxide, which the added thickness mostly repeats.", "note": "This is one small glass. Its step scatters from glass to glass by 0.6 to 1.2 V, depending on the layer, so only the mean of many is a prediction. A state's shares are as our DFT code divides it among the atoms, and another division would give other shares.", "caution": "Some of these results are doubtful; see the notes after them.", "zero_of_the_shifts": "The blank only adds HfO₂ to HfO₂, which should shift nothing, yet its vacuum step lies 0.26 ± 0.05 V from that of the stack with no layer, for an unknown cause. So the zero of these shifts is unsure by about that much, and those from the blank were mostly more negative than the measured ones.", "threshold_shift_of_all_cells_V": {"mean": -0.706, "standard_error": 0.099, "cells": 126, "mean_from_the_stack_with_no_layer": -0.432}, "r2SCAN": {"vacuum_step_hafnia_less_silica_eV": -1.002, "slab_gap_eV": 3.784, "highest_filled_state_shares": {"O": 0.96, "Si": 0.0, "Hf": 0.04, "P": 0.0, "Nd": 0.0}, "lowest_empty_state_shares": {"O": 0.38, "Si": 0.0, "Hf": 0.61, "P": 0.01, "Nd": 0.0}, "threshold_shift_V": -0.904, "largest_force_left_eV_per_angstrom": 0.116, "dopants": {"Nd": {"effective_coordination_number": 5.16, "oxygen_bond_angstrom": 2.349, "share_of_its_oxygens_on_Si": 0.18, "share_of_its_oxygens_on_Hf": 0.45}, "P": {"effective_coordination_number": 3.92, "oxygen_bond_angstrom": 1.537, "share_of_its_oxygens_on_Si": 0.09, "share_of_its_oxygens_on_Hf": 0.7}}, "Si_O_Si_bridges": 47, "oxygens_on_one_Si": 3, "O_O_bonds": 0}, "structure_from_the_learned_potentials": {"cell_angstrom": [10.5, 10.5, 30.0], "elements": "O O O O O Si O Si O O O O Si O Si O Si O Si O O O O Si O Si Si Si O Si O O O Si O Si Si O Si Si O O Si O O Si O Si O O O O O O O Si Si O O O O Si O O O O O O Si O O Si O Hf O O O O Hf Hf O O Hf O O Hf O O Hf O Hf O O O O O Hf O Hf O O O O O O O Hf O O O Hf Hf Hf O O Hf O Hf Hf O O O Hf Hf Hf O O O O O O Hf Hf Hf O O Hf O O O O O O Hf O O P O O O P O O O O P O O Nd Nd O O O P P O P O O O", "tags": "00010111010101100110000000010110111000000010110111001100010111111011110112222121121122112121222212112222122121122112121222111122211211121111121211111111111111111111111111", "positions_angstrom": [[1.98, 3.914, 7.826], [7.871, 2.614, 7.944], [5.545, 5.747, 6.448], [5.308, 8.173, 10.319], [4.013, 0.08, 5.868], [2.532, 2.089, 11.172], [3.565, 7.511, 12.036], [0.879, 4.568, 11.639], [9.98, 6.447, 5.066], [8.674, 2.163, 12.841], [4.756, 4.007, 8.215], [6.244, 0.938, 11.107], [0.583, 4.335, 8.555], [7.305, 9.586, 9.53], [4.145, 8.789, 11.26], [0.914, 9.46, 8.805], [7.845, 2.907, 6.329], [1.947, 5.577, 12.298], [2.124, 10.372, 9.375], [8.814, 4.104, 5.808], [8.344, 1.584, 5.493], [6.611, 7.559, 8.125], [1.002, 4.284, 5.412], [5.262, 9.753, 6.484], [1.362, 9.98, 6.292], [8.335, 0.04, 6.016], [10.143, 5.045, 5.906], [9.193, 0.61, 12.997], [5.351, 8.254, 5.86], [5.777, 4.086, 12.219], [0.261, 0.602, 13.104], [2.798, 0.661, 8.119], [9.943, 4.551, 12.42], [7.611, 0.206, 10.634], [1.486, 3.081, 11.896], [9.176, 7.733, 5.704], [5.084, 4.227, 6.646], [10.095, 8.07, 7.001], [2.203, 3.553, 6.238], [0.196, 9.522, 7.357], [6.27, 3.27, 6.078], [4.989, 9.603, 8.071], [5.202, 0.99, 12.411], [9.394, 0.018, 7.271], [8.708, 1.138, 9.914], [4.415, 4.135, 9.756], [2.123, 1.965, 5.933], [3.465, 5.937, 11.815], [8.423, 10.166, 11.934], [5.795, 4.116, 10.59], [6.756, 10.362, 6.355], [8.835, 9.25, 5.087], [4.698, 9.856, 12.302], [3.424, 1.358, 12.33], [10.26, 2.956, 8.728], [2.582, 0.539, 6.52], [6.294, 7.138, 6.578], [3.062, 9.408, 10.236], [7.734, 7.048, 5.897], [4.628, 5.165, 12.673], [8.48, 3.583, 10.51], [8.603, 3.645, 12.131], [5.396, 2.638, 12.742], [3.621, 5.477, 10.246], [1.621, 1.031, 10.378], [10.331, 5.324, 7.509], [3.52, 2.854, 10.175], [0.743, 4.938, 10.053], [8.795, 2.587, 9.264], [5.307, 8.065, 19.11], [3.7, 4.014, 5.83], [6.03, 8.754, 9.022], [8.695, 2.393, 21.226], [1.819, 7.37, 23.406], [5.316, 0.687, 24.934], [0.068, 1.0, 23.108], [5.316, 3.494, 24.872], [3.033, 9.506, 18.933], [8.82, 2.12, 23.401], [1.403, 8.547, 18.262], [0.194, 4.201, 16.48], [1.816, 0.687, 24.929], [3.933, 9.076, 20.767], [8.679, 9.728, 16.813], [5.32, 8.747, 24.88], [5.32, 7.371, 23.411], [6.046, 0.603, 13.841], [2.178, 10.268, 21.077], [3.57, 10.035, 24.506], [5.267, 7.459, 21.331], [0.07, 10.037, 24.504], [2.883, 2.686, 20.47], [3.568, 1.001, 23.114], [8.819, 5.934, 24.931], [5.314, 5.933, 24.934], [7.073, 8.779, 22.929], [7.825, 0.986, 17.508], [0.068, 6.253, 23.112], [9.419, 6.651, 19.662], [7.176, 10.361, 19.007], [1.817, 5.933, 24.927], [3.568, 6.254, 23.111], [1.815, 3.494, 24.867], [7.068, 6.255, 23.119], [0.616, 10.371, 18.596], [3.562, 3.523, 22.917], [0.066, 4.783, 24.496], [6.803, 5.456, 20.125], [0.068, 8.774, 22.926], [8.603, 7.37, 21.312], [10.309, 3.365, 20.553], [3.565, 4.784, 24.498], [5.317, 2.119, 23.405], [9.124, 4.569, 19.377], [10.407, 6.979, 17.722], [7.07, 10.037, 24.51], [5.62, 10.108, 21.011], [1.817, 2.119, 23.398], [7.125, 1.159, 20.612], [1.822, 8.745, 24.875], [8.817, 3.495, 24.87], [0.064, 3.525, 22.913], [2.142, 0.96, 19.373], [7.146, 4.423, 18.513], [0.06, 9.959, 21.079], [0.18, 8.269, 19.946], [7.067, 3.528, 22.919], [7.069, 1.004, 23.12], [8.82, 8.746, 24.883], [2.414, 6.787, 18.938], [0.786, 5.439, 20.428], [7.067, 4.784, 24.503], [7.038, 8.58, 20.56], [4.998, 6.064, 19.689], [8.552, 10.16, 21.066], [8.823, 0.688, 24.931], [9.806, 5.975, 16.204], [0.522, 1.505, 20.639], [7.303, 2.402, 18.89], [8.071, 5.416, 16.928], [4.919, 3.823, 19.228], [3.577, 8.777, 22.924], [2.18, 7.422, 21.272], [8.82, 7.373, 23.411], [0.234, 9.264, 15.497], [5.633, 5.716, 17.795], [0.336, 2.776, 17.082], [2.22, 8.188, 16.402], [1.314, 1.96, 16.272], [4.151, 0.891, 15.451], [9.153, 9.237, 15.457], [8.701, 10.272, 14.422], [4.199, 1.414, 18.979], [0.829, 2.863, 18.557], [3.322, 5.296, 20.623], [5.593, 0.48, 15.308], [5.354, 2.234, 21.098], [5.881, 9.582, 15.841], [2.105, 0.756, 14.322], [6.5, 7.728, 17.084], [0.731, 6.834, 14.873], [8.698, 7.786, 15.314], [6.519, 1.454, 16.127], [1.436, 8.156, 15.092], [2.141, 6.189, 20.337], [2.144, 8.838, 13.984], [4.335, 2.608, 19.954], [7.955, 7.722, 18.886], [7.306, 4.442, 12.704], [9.422, 2.144, 17.064]]}, "structure_after_r2SCAN": {"cell_angstrom": [10.5, 10.5, 30.0], "elements": "O O O O O Si O Si O O O O Si O Si O Si O Si O O O O Si O Si Si Si O Si O O O Si O Si Si O Si Si O O Si O O Si O Si O O O O O O O Si Si O O O O Si O O O O O O Si O O Si O Hf O O O O Hf Hf O O Hf O O Hf O O Hf O Hf O O O O O Hf O Hf O O O O O O O Hf O O O Hf Hf Hf O O Hf O Hf Hf O O O Hf Hf Hf O O O O O O Hf Hf Hf O O Hf O O O O O O Hf O O P O O O P O O O O P O O Nd Nd O O O P P O P O O O", "tags": "00010111010101100110000000010110111000000010110111001100010111111011110112222121121122112121222212112222122121122112121222111122211211121111121211111111111111111111111111", "positions_angstrom": [[1.98, 3.914, 7.826], [7.871, 2.614, 7.944], [5.545, 5.747, 6.448], [5.201, 8.091, 10.272], [4.013, 0.08, 5.868], [2.518, 2.09, 11.166], [3.488, 7.584, 12.064], [0.892, 4.576, 11.65], [9.98, 6.447, 5.066], [8.622, 2.285, 12.809], [4.756, 4.007, 8.215], [6.273, 1.108, 11.197], [0.583, 4.335, 8.555], [7.194, 9.602, 9.658], [4.136, 8.822, 11.258], [0.914, 9.46, 8.805], [7.845, 2.907, 6.329], [1.95, 5.584, 12.324], [2.102, 10.398, 9.379], [8.814, 4.104, 5.808], [8.344, 1.584, 5.493], [6.611, 7.559, 8.125], [1.002, 4.284, 5.412], [5.262, 9.753, 6.484], [1.362, 9.98, 6.292], [8.335, 0.04, 6.016], [10.143, 5.045, 5.906], [9.171, 0.761, 13.004], [5.351, 8.254, 5.86], [5.744, 4.14, 12.233], [0.231, 0.747, 13.114], [2.798, 0.661, 8.119], [9.942, 4.591, 12.383], [7.566, 0.267, 10.7], [1.518, 3.089, 11.977], [9.176, 7.733, 5.704], [5.084, 4.227, 6.646], [10.095, 8.07, 7.001], [2.203, 3.553, 6.238], [0.196, 9.522, 7.357], [6.27, 3.27, 6.078], [4.989, 9.603, 8.071], [5.168, 1.052, 12.458], [9.394, 0.018, 7.271], [8.67, 1.152, 9.92], [4.389, 4.158, 9.756], [2.123, 1.965, 5.933], [3.45, 6.002, 11.822], [8.399, 10.253, 12.0], [5.754, 4.116, 10.606], [6.756, 10.362, 6.355], [8.835, 9.25, 5.087], [4.818, 9.892, 12.206], [3.4, 1.349, 12.327], [10.26, 2.956, 8.728], [2.582, 0.539, 6.52], [6.294, 7.138, 6.578], [3.051, 9.48, 10.264], [7.734, 7.048, 5.897], [4.641, 5.274, 12.676], [8.461, 3.64, 10.463], [8.574, 3.74, 12.079], [5.297, 2.73, 12.812], [3.609, 5.509, 10.259], [1.576, 1.077, 10.354], [10.331, 5.324, 7.509], [3.473, 2.886, 10.168], [0.784, 4.905, 10.059], [8.788, 2.596, 9.263], [5.441, 8.71, 19.284], [3.7, 4.014, 5.83], [5.992, 8.731, 9.042], [8.753, 3.053, 21.394], [1.884, 8.05, 23.596], [5.381, 1.367, 25.124], [0.133, 1.68, 23.297], [5.38, 4.174, 25.062], [3.104, 10.156, 19.138], [8.884, 2.8, 23.591], [1.493, 9.169, 18.481], [0.171, 4.751, 16.592], [1.881, 1.367, 25.119], [4.004, 9.765, 20.971], [8.585, 10.348, 16.923], [5.385, 9.427, 25.07], [5.384, 8.051, 23.6], [5.84, 0.685, 13.967], [2.225, 10.924, 21.27], [3.634, 10.715, 24.695], [5.311, 8.143, 21.513], [0.135, 10.717, 24.693], [2.904, 3.351, 20.653], [3.633, 1.681, 23.304], [8.884, 6.614, 25.121], [5.379, 6.613, 25.123], [7.137, 9.459, 23.118], [7.705, 1.604, 17.623], [0.133, 6.933, 23.301], [9.494, 7.303, 19.865], [7.238, 11.014, 19.178], [1.882, 6.613, 25.117], [3.633, 6.934, 23.301], [1.88, 4.174, 25.056], [7.133, 6.935, 23.308], [0.683, 10.979, 18.778], [3.627, 4.203, 23.106], [0.131, 5.463, 24.686], [6.842, 6.167, 20.301], [0.133, 9.454, 23.115], [8.666, 8.03, 21.503], [10.37, 4.005, 20.728], [3.629, 5.464, 24.687], [5.382, 2.799, 23.594], [9.166, 5.214, 19.613], [10.536, 7.542, 17.952], [7.135, 10.717, 24.699], [5.694, 10.777, 21.188], [1.882, 2.799, 23.588], [7.18, 1.82, 20.775], [1.886, 9.425, 25.065], [8.882, 4.175, 25.06], [0.128, 4.205, 23.103], [2.181, 1.604, 19.541], [7.186, 5.082, 18.729], [0.111, 10.611, 21.26], [0.263, 8.903, 20.156], [7.131, 4.208, 23.108], [7.133, 1.684, 23.31], [8.885, 9.426, 25.073], [2.559, 7.419, 19.166], [0.876, 6.075, 20.607], [7.131, 5.464, 24.692], [7.106, 9.225, 20.72], [5.02, 6.739, 19.857], [8.607, 10.822, 21.234], [8.888, 1.368, 25.121], [9.893, 6.579, 16.433], [0.57, 2.148, 20.805], [7.279, 3.043, 19.023], [8.146, 6.097, 17.194], [4.951, 4.488, 19.448], [3.642, 9.457, 23.114], [2.232, 8.074, 21.474], [8.884, 8.053, 23.601], [0.202, 9.868, 15.681], [5.674, 6.325, 17.98], [0.28, 3.308, 17.16], [2.22, 8.842, 16.6], [1.176, 2.479, 16.268], [3.959, 1.219, 15.525], [9.13, 9.772, 15.632], [8.623, 10.644, 14.492], [4.244, 2.075, 19.18], [0.823, 3.388, 18.619], [3.398, 5.945, 20.888], [5.382, 0.726, 15.443], [5.394, 2.893, 21.289], [5.614, 9.856, 16.054], [1.986, 1.366, 14.331], [6.638, 8.262, 17.288], [0.772, 7.461, 15.07], [8.72, 8.301, 15.586], [6.342, 1.723, 16.21], [1.452, 8.798, 15.288], [2.229, 6.83, 20.561], [2.166, 9.481, 14.184], [4.365, 3.27, 20.157], [8.085, 8.41, 19.066], [7.277, 4.523, 12.664], [9.339, 2.729, 17.178]]}, "notes_on_the_results": {"known_limit": "Where our DFT code holds a lanthanide's 4f shell in the core, it uses pslibrary's PAW files with an added f projector. That projector was set by agreement with VASP, so a repeat in VASP isn't wholly independent. "}, "run_times": ["melt and quench of 2 cells with the learned potential PET-MAD, 64 runs (170 atoms): 2,519 to 5,143 s each on 4 vCPUs (AMD EPYC, Intel Xeon).", "r²SCAN relaxation in our DFT code, 127 runs (170 atoms): 147 to 1,183 s each on 16 vCPUs (AMD EPYC, Intel Xeon).", "HSE06 single point in our DFT code, 4 runs (170 atoms): 701 to 963 s each on 16 vCPUs (Intel Xeon).", "r²SCAN relaxation in our DFT code (170 atoms): 905 s on 16 vCPUs (Intel Xeon)."]}